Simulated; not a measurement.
{"formula": "Li2SiO3", "space_group": "Cmc2_1", "property": "relaxed structure and ground state", "method": {"name": "vdW-DF-cx", "program": "VASP 6.6.1", "in_general": "The crystal is relaxed with density functional theory in VASP, a plane-wave PAW code, using vdW-DF-cx, a nonlocal van der Waals functional, with spin. DFT starts from a learned potential's guess (PET-MAD or PET-OMat) where that lies near the starting structure, and from the starting structure too where the guess goes far. A few collinear magnetic orders are tried wherever a moment survives, and the relaxation keeps the starting symmetry unless such an order lowers it. All this is at 0 K, for perfectly ordered crystals, without zero-point energy, spin–orbit coupling or a Hubbard U. VASP gives the energies, forces and stresses, and our own optimiser moves the atoms and the cell, with the stress corrected for the finite cutoff."}, "values": {"volume_Å3_per_atom": 9.96, "density_g_per_cm3": 2.5, "formation_energy_eV_per_atom": -2.604, "band_gap_eV": 5.24, "least_direct_gap_eV": 5.55, "magnetic_order": "none"}, "structure": {"cell": {"a": 9.439, "b": 5.412, "c": 4.681}, "sites": [["Li", "8b", 0.1731, 0.1572, 0], ["Si", "4a", 0, 0.3283, 0.4992], ["O", "4a", 0, 0.3831, 0.8561], ["O", "8b", 0.1452, 0.1908, 0.4167]], "relaxed_in": "vdW-DF-cx", "starting_structure": "a measured one from the Crystallography Open Database", "before_relaxation": {"space_group": "Cmc2_1", "cell": {"a": 9.394, "b": 5.404, "c": 4.649}, "sites": [["Li", "8b", 0.1737, 0.1551, 0], ["Si", "4a", 0, 0.3297, 0.4936], ["O", "4a", 0, 0.3857, 0.8485], ["O", "8b", 0.1446, 0.1923, 0.4132]]}}, "measured": ["Measured at 298 K: a = 9.394 Å, b = 5.404 Å and c = 4.649 Å (Arima et al., Journal of the Ceramic Society of Japan, 2023; COD 1572506). The relaxed volume is 1.3% larger. In the measured cell, the relaxed fractional coordinates put every atom within 0.03 Å of its measured place."], "notes_on_the_results": {"notes": ["Relaxed Li₂SiO₃: space group Cmc2_1, 12 atoms in the primitive cell, 9.96 Å³ per atom, 2.50 g/cm³", "Neighbours: Li has 4 O (2 at 1.94, 1 at 1.98 and 1 at 2.15 Å) [LiO₄ tetrahedron, uneven bonds, angles 99 to 119°; 1 more O at 2.75 Å]. Si has 4 O (2 at 1.61 and 2 at 1.70 Å) [SiO₄ tetrahedron, angles 103 to 117°]. O1 has 2 Si at 1.70 Å (123° apart) and 2 Li at 2.15 Å. O2 has 1 Si at 1.61 Å and 3 Li (2 at 1.94 and 1 at 1.98 Å). The shortest Li–Li distance is 2.89 Å, Si–Si 2.99 Å and Li–Si 3.00 Å.", "Formation energy: −2.604 eV per atom, from bcc Li (space group Im-3m), Si (space group Fd-3m) and O₂ molecules.", "Magnetism: no moments survive from a start with parallel spins.", "Band gap (vdW-DF-cx): 5.24 eV, indirect, from the zone-boundary point k = (0, 0, 0.5) to Γ. The least direct gap is 5.55 eV, at Γ. Here k is in the reciprocal axes of the conventional cell."]}, "run_times": {"this_calculation": ["VASP, vdW-DF-cx single point, 2 runs (12 atoms): 32 s (48 k-points, spin-polarised, light settings) and 50 s (200 k-points) on 16 vCPUs (AMD EPYC).", "The learned potential PET-OMat, finite-difference Hessian to precondition DFT's relaxation (12 atoms): 12 s on 4 vCPUs (AMD EPYC).", "VASP, vdW-DF-cx relaxation (12 atoms, 48 k-points, 3 steps): 64 s on 16 vCPUs (AMD EPYC).", "VASP, vdW-DF-cx single point with band energies (12 atoms, 96 k-points, bands at 128 k-points): 49 s on 16 vCPUs (AMD EPYC).", "Together these used 53 vCPU-minutes."]}}